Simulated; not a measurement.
{"formula": "Cr2ReO6", "space_group": "P4_2/mnm", "property": "electronic permittivity and Born charges", "method": {"name": "HSE06 perturbation theory, with the ions held, on the structure from r²SCAN+U (U = 1 eV on Cr), in its magnetic order", "program": "dft", "known_error": "In our tests of HSE06 on 15 magnetic insulators, beside four in which it gave no value or didn't finish, the electronic permittivity was typically 6% from the measured one, and no crystal's mean error was much over 10%, except in two compounds of Eu, whose values were 20 and 51% too high, but no tested crystal had a moment on a 4d or 5d metal."}, "notes": ["The indices and the reflectance, at normal incidence, hold well below the gap and above the vibrations, and the polarisability is by Clausius and Mossotti's relation. A single permittivity is a mean over directions, and the single index and the reflectance follow from the mean electronic permittivity. The principal indices are listed lowest first, and the birefringence is their spread.", "Tensors have x along a and y in the plane of a and b, and a Born tensor is that of the atom at its site's listed position, with a row for each direction of the field. An element's sites are numbered in the structure's order.", "The structure's stability wasn't tested in HSE06.", "The values leave out spin–orbit coupling.", "The remaining notes are on the crystal's structure and ground state.", "The magnetic orders were compared without spin–orbit coupling, which is strong on Re, and can change which is lowest.", "r²SCAN+U can choose the wrong magnetic order, or give one to a crystal that really has none."], "caution": "Some of these results are doubtful; see the notes after them.", "structure": {"cell": {"a": 4.526, "c": 9.027}, "sites": [["Cr", "4e", 0, 0, 0.3339], ["Re", "2a", 0, 0, 0], ["O", "4f", 0.2964, 0.2964, 0], ["O", "8j", 0.3071, 0.3071, 0.3365]], "relaxed_in": "r²SCAN+U (U = 1 eV on Cr)", "starting_structure": "a measured one from the Crystallography Open Database"}, "values": {"electronic_permittivity": 6.76, "refractive_index": 2.6, "principal_refractive_indices": [2.541, 2.541, 2.712], "birefringence": 0.171, "reflectance_below_the_gap": 0.197, "electronic_polarisability_Å3_per_formula_unit": 14.5, "electronic_permittivity_tensor": [[6.46, 0, 0], [0, 6.46, 0], [0, 0, 7.35]], "born_charges_e": [{"site": "Cr", "mean": 3.68, "tensor": [[3.55, 0.43, 0], [0.43, 3.55, 0], [0, 0, 3.93]]}, {"site": "Re", "mean": 7.8, "tensor": [[7.49, 1.79, 0], [1.79, 7.49, 0], [0, 0, 8.41]]}, {"site": "O1", "mean": -2.78, "tensor": [[-3.04, -2.02, 0], [-2.02, -3.04, 0], [0, 0, -2.26]]}, {"site": "O2", "mean": -2.4, "tensor": [[-2.13, -1.07, -0.62], [-1.07, -2.13, -0.62], [-0.55, -0.55, -2.94]]}]}, "ground_state": {"method": "r²SCAN+U", "program": "dft", "energy_above_hull_meV_per_atom": 11, "magnetic_order": "ferromagnetic"}, "notes_on_the_results": {"notes": ["Where the gap without exact exchange is narrow or closed, as it is here, HSE06's electronic permittivity can be far off.", "The remaining notes are on the crystal's structure and ground state.", "The gap depends on the magnetic order: on the k-points of the final runs in r²SCAN+U, an order with opposed spins at +6.5 meV per Cr or Re atom has a gap about 0.4 eV wider than the given order's.", "The crystal has moments on Re, which has no U, and in our tests on such compounds the gap in r²SCAN+U was typically a third of HSE06's."]}, "run_times": {"this_property": ["HSE06 single point (18 atoms, 75 k-points, spin-polarised): 2.0 min on 16 vCPUs (AMD EPYC).", "HSE06 DFPT permittivity and Born charges with their ground state (18 atoms, 75 k-points, further k-points of its own for the field's response, spin-polarised): 4.1 min on 32 vCPUs (AMD EPYC).", "Together these used 2.7 vCPU-hours."]}}